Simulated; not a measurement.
{"material": "amorphous Hf₆₄Si₃₀Ti₆ oxide", "nominal_atomic_percent": {"Hf": 21.33, "O": 66.67, "Si": 10.0, "Ti": 2.0}, "how_its_cells_were_made": "The learned potential PET-MAD-S 1.6 cooled 6 melts of about 100 atoms (starting temperature 4200 to 4400 K) at 92 to 97 K/ps, with its pressure corrected to DFT's, to 45% of their starting temperature, and then to 300 K in a few ps. VASP, in r²SCAN+rVV10 without spin, then relaxed each glass's atoms and volume at 0 K. Springs kept the hot anions from pairing. So fast a quench leaves more disorder than a real glass has, and the composition may really crystallise or unmix.", "cells": 6, "density": {"method": "The volume that VASP's r²SCAN+rVV10 gave after the learned potential's quench.", "known_error": "It was 4% from the measured density (root mean square) in 45 oxide glasses and dense films.", "g_per_cm3": 6.84}, "thermal_conductivity": {"method": "Calculated by the harmonic theory of Allen and Feldman, in r²SCAN+rVV10 without spin, by our plane-wave PAW DFT code. That relaxed each cell's atoms again at its volume, to 0.003 eV/Å, and found its force constants by perturbation theory, at 500 eV and Γ. They were interpolated to 4×4×4 wavevectors, with the long-ranged forces of the Born charges. A mode's diffusivity sums its couplings to the others by the heat flux, and we gave that sum's delta function a Gaussian's standard deviation of 1.2 to 1.3 meV, which is four spacings of the lower half of the modes. The modes have Bose–Einstein statistics, and the structure is frozen at every temperature. Anharmonicity, the long free paths of sound waves, any electrons' heat and a film's interfaces are left out.", "known_error": "It usually reads low, and it failed its check on films. For about 55 bulk oxide glasses at room temperature, it gave a median 0.8 of the measured value, and 0.65 to 1.1 for eight in ten. About a quarter of those were measured as diffusivities, which we multiplied by our own heat capacities. For 19 oxide and nitride films the median was 0.8 too, but that range was 0.5 to 1.6, and it predicted the changes between one laboratory's films no better than assuming none. In–Zn and In–Ga–Zn oxides read 0.45 to 0.75, and no oxide of Hf or Zr could be checked. Other temperatures are nearly unchecked, and the cold values can be much lower still, as Si₃N₄'s was at 100 K.", "numerical_tests": "In tests on three to fourteen oxide cells each, other k-points, a higher cutoff or HSE06 moved the value at 300 K by under 2%. Twice the atoms moved Al₂O₃'s by 2%, and SiO₂'s by −1 ± 8%. VASP's force constants, with our own sum, agreed within 3% in two cells.", "at_300_k_w_per_m_k": 0.664, "its_standard_error_over_the_cells": 0.02, "by_cell_at_300_k_w_per_m_k": {"1": 0.562, "2": 0.686, "3": 0.681, "4": 0.648, "5": 0.703, "6": 0.705}, "thermal_diffusivity_at_300_k_mm2_per_s": 0.29, "by_temperature_w_per_m_k": {"100 K": 0.327, "150 K": 0.451, "200 K": 0.544, "250 K": 0.613, "300 K": 0.664, "400 K": 0.732, "500 K": 0.771, "600 K": 0.796}}, "minimum_thermal_conductivity": {"method": "Cahill and Pohl's formula, for comparison, with the speeds of sound from Voigt's averages of VASP's r²SCAN+rVV10 elastic constants. For those a learned potential proposed how the ions follow a strain.", "known_error": "For about 75 oxides and nitrides, the value at 300 K was a median 1.0 times the measured one, and 0.7 to 1.6 for eight in ten. Such cells' Young's moduli average about a fifth under the measured ones, so the speeds are probably a tenth low.", "longitudinal_and_transverse_speeds_km_per_s": [4.72, 2.57], "at_300_k_w_per_m_k": 0.91, "at_high_temperature_w_per_m_k": 1.0}, "thermodynamics": {"method": "Our harmonic sums over the same r²SCAN+rVV10 modes of our DFT code, at constant volume.", "known_error": "They weren't checked against measurements. They leave out anharmonicity, expansion, the glass transition and the configurational entropy.", "heat_capacity_j_per_g_k": {"100 K": 0.135, "150 K": 0.204, "200 K": 0.259, "250 K": 0.301, "300 K": 0.334, "400 K": 0.38, "500 K": 0.408, "600 K": 0.425}, "vibrational_entropy_at_300_k_j_per_k_and_mole_of_atoms": 18.3, "zero_point_energy_mev_per_atom": 79.0}, "vibrations": {"method": "Our sums over the same harmonic r²SCAN+rVV10 modes and Allen–Feldman diffusivities of our DFT code, with the cells pooled. A participation ratio is 1 where all atoms share a mode's energy equally.", "known_error": "They weren't checked against measurements. In four cells of various glasses, VASP's wavenumbers agreed within about 5 cm⁻¹ (root mean square). So small a cell describes the lowest band poorly, and overstates a localised mode's participation ratio.", "columns": ["per cent of the modes", "their mean diffusivity in mm²/s", "per cent of the conductivity at 300 K", "their mean participation ratio at Γ", "per cent of the infrared intensity at Γ, by the Born charges of every cell"], "by_wavenumber_per_cm": {"0 to 100": [8.8, 0.503, 21.4, 0.2, 0.5], "100 to 200": [16.7, 0.317, 24.7, 0.29, 3.5], "200 to 300": [14.5, 0.259, 16.4, 0.37, 9.8], "300 to 400": [12.9, 0.255, 12.8, 0.34, 14.7], "400 to 500": [12.4, 0.244, 10.2, 0.32, 15.0], "500 to 600": [11.1, 0.23, 7.2, 0.28, 14.5], "600 to 700": [6.5, 0.254, 3.8, 0.24, 6.9], "700 to 800": [4.7, 0.183, 1.6, 0.15, 7.6], "800 to 900": [3.7, 0.123, 0.7, 0.1, 7.7], "900 to 1000": [4.8, 0.128, 0.7, 0.11, 9.0], "1000 to 1100": [3.4, 0.174, 0.5, 0.09, 9.0], "1100 to 1200": [0.6, 0.218, 0.1, 0.03, 1.8]}}, "dielectric_response": {"method": "Perturbation theory in r²SCAN+rVV10 by our DFT code, on a shifted 2×2×2 mesh, with the ions' part from the harmonic modes at Γ. One soft mode can dominate that part in a cell, so these are medians over every cell.", "known_error": "These weren't themselves checked against measurements. In 356 oxide cells both constants were a median 2% above those of a method in VASP, whose static constant erred by about 25% against measured oxides. That one was 1.6 to 1.8 times too high for five of nine films with much La or Zr, and only 0.4 to 0.6 of the four highest measured constants, those of Nb₂O₅, SrTa₂O₆, LaLuO₃ and a bismuth borate.", "electronic_dielectric_constant": 3.67, "static_dielectric_constant": 12.9, "mean_born_charges_e": {"Hf": 4.83, "O": -2.23, "Si": 3.55, "Ti": 4.52}}, "run_times": ["r²SCAN+rVV10 relaxation, perturbation theory with a field and Allen–Feldman sums in our DFT code, 6 runs (99 to 102 atoms): 667 to 836 s each on 16 vCPUs (AMD EPYC, Intel Xeon)."]}